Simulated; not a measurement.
{"formula": "CdCrPuO6", "space_group": "P-31c", "property": "relaxed structure and formation energy", "method": {"name": "r²SCAN+U (U = 1 eV on Cr and 1 eV on Pu)", "program": "dft", "known_error": "On 18 oxides and halides of Np and Pu in our tests, each left out of the fit of its elements' energies, it missed measured formation enthalpies by 0.04 eV per atom on average, but, partly against estimated enthalpies, it put some halides 0.05 to 0.27 too low."}, "notes": ["A learned potential took the relaxation's first steps, and DFT finished it. No distortion of lower symmetry was looked for, except any that an order of spins or orbitals brings, so the crystal may be unstable against one.", "The values with spin–orbit coupling rest on a further run, with no atom moved and the spins started along c. All the others leave it out.", "The hull is built from a list of measured and predicted phases of these elements, in the same method. Most of those were relaxed by a learned potential and then loosely by DFT, which in a few left the potential's cell as it was.", "The energies of the metals with a U, and of O₂, F₂ and Cl₂, each have a shift that is fitted to measured formation enthalpies.", "The density takes Pu's mass number as 244.", "The formation energy is relative to hcp Cd, Cr's fitted energy, Pu's fitted energy and O₂'s fitted energy.", "Our list of phases has no other structure of this formula, so none was compared.", "The moments on plutonium are the spins alone, without the orbital moment, which opposes the spin and is usually as large or larger. The real moments on plutonium, and their order, may be quite different, or they may vanish.", "Plutonium has no stable isotope, so this crystal is radioactive.", "The formation energy isn't corrected for spin–orbit coupling.", "In our tests on oxides, the gap in r²SCAN with a U missed measured ones by 0.5 eV on average, and was about as often too wide as too narrow.", "r²SCAN+U can choose the wrong magnetic order, or give one to a crystal that really has none."], "caution": "Some of these results are doubtful; see the notes after them.", "values": {"formation_energy_eV_per_atom": -2.078, "energy_above_hull_meV_per_atom": 218, "band_gap_eV": 0.67, "gap_is_direct": true, "least_direct_gap_eV": 0.67, "density_g_per_cm3": 7.35, "volume_Å3_per_atom": 12.67, "magnetic_order": "ferromagnetic", "kind_of_order_is_decided_in_this_method": true, "net_moment_μB_per_formula_unit": 4.0, "band_gap_with_spin_orbit_eV": 0.57, "dimensions_of_bonding": 3, "is_polar": false, "nearest_neighbours_Å": {"Cr–O": 1.97, "Pu–O": 2.02, "Cd–O": 2.3}, "neighbours": {"Cd": "6 O at 2.30 Å [CdO₆ octahedron]", "Cr": "6 O at 1.97 Å [CrO₆ octahedron, angles 82 to 94°]", "Pu": "6 O at 2.02 Å [PuO₆ octahedron, angles 80 to 95°]", "O": "1 Cr at 1.97 Å, 1 Pu at 2.02 Å and 1 Cd at 2.30 Å"}, "shortest_distances_of_other_pairs_Å": {"Cr–Pu": 3.03, "Cd–Cr": 3.86, "Cd–Pu": 3.86}, "lowest_mixture_of_other_formulas": [{"formula": "CdCrO4", "space_group": "Cmcm", "share_of_atoms": 0.667, "formation_energy_eV_per_atom": -1.638, "structure_is_from": "the Materials Project"}, {"formula": "PuO2", "space_group": "Fm-3m", "share_of_atoms": 0.333, "formation_energy_eV_per_atom": -3.613, "structure_is_from": "the Materials Project"}], "energy_above_that_mixture_meV_per_atom": 218}, "structure": {"cell": {"a": 5.24, "c": 9.589}, "sites": [["Cd", "2b", 0, 0, 0], ["Cr", "2c", "1/3", "2/3", 0.25], ["Pu", "2d", "2/3", "1/3", 0.25], ["O", "12i", 0.0071, 0.3617, 0.1394]], "relaxed_in": "r²SCAN+U (U = 1 eV on Cr and 1 eV on Pu)", "before_relaxation": {"source": "a calculated one from the Alexandria database", "space_group": "P-31c", "cell": {"a": 5.318, "c": 9.759}, "sites": [["Cd", "2b", 0, 0, 0], ["Cr", "2c", "1/3", "2/3", 0.25], ["Pu", "2d", "2/3", "1/3", 0.25], ["O", "12i", 0.0014, 0.3589, 0.14]]}}, "notes_on_the_results": {"notes": ["Through its 6 O, Cd shares corners with 6 Cr and 6 Pu. Through its 6 O, Cr shares edges with 3 Pu, and corners with 6 Cd. Through its 6 O, Pu shares edges with 3 Cr, and corners with 6 Cd.", "Occupations of the d and f shells' natural orbitals, out of 1 for each spin, with U = 1 eV on Cr and 1 eV on Pu: Cr, majority 0.95 × 2, 0.91, 0.33 × 2 and minority 0.25 × 2, 0.11 × 2, 0.09; Pu, majority 0.99, 0.58 × 2, 0.51, 0.25 × 3 and minority 0.34, 0.30 × 2, 0.16 × 3, 0.01. These 5f orbitals are found without spin–orbit coupling, which would mix them, so the real states are combinations of them.", "The electrons with a U may settle in several states, and this is the lowest that a search found in this cell.", "The band gap is direct, at Γ. Both edges of the gap belong to the majority spin.", "Spin–orbit coupling changes the gap by at most a third, and on average narrows the direct gaps by under a third of the least one, so the bands are taken not to be inverted by it."]}, "run_times": {"relaxation_and_ground_state": ["The learned potential PET-OMat, first guess at the structure, which DFT may not use (18 atoms): 11 s on 4 vCPUs (AMD EPYC).", "r²SCAN+U single point, 12 runs (18 atoms): from 27 s (108 k-points, light settings) to 2.0 min (108 k-points, spin-polarised, light settings) on 4 vCPUs, summing to 11 min.", "r²SCAN+U single point, 15 runs (spin-polarised): from 27 s (18 atoms, 48 k-points) to 9.7 min (72 atoms, 48 k-points) on 16 vCPUs, summing to 23 min.", "r²SCAN+U search for the lowest filling of the orbitals, 2 runs (18 atoms, 12 k-points, spin-polarised, light settings): 19 s to 3.8 min each on 4 vCPUs (Intel Xeon).", "r²SCAN+U relaxation, 3 runs (spin-polarised): from 74 s (18 atoms, 75 k-points, 6 steps) to 14 min (72 atoms, 24 k-points, 8 steps) on 16 vCPUs, summing to 18 min.", "r²SCAN+U single point with band energies, 2 runs (18 atoms, 192 k-points, spin-polarised): 28 s (bands at 3 k-points) and 30 s (bands at 72 k-points) on 16 vCPUs (Intel Xeon).", "r²SCAN+U single point with band energies (18 atoms, 75 k-points, bands at 13 k-points, spin-polarised): 72 s on 4 vCPUs (Intel Xeon).", "r²SCAN+U+SOC single point with band energies, 2 runs (18 atoms, 75 k-points): 2.1 min (bands at 13 k-points) and 5.4 min (with a search for the band edges over many further k-points) on 16 vCPUs (Intel Xeon).", "Together these used 14 vCPU-hours."]}}